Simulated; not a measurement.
{"formula": "Cs2NpNb3O12", "space_group": "R-3m", "property": "effective masses", "method": {"name": "r²SCAN without spin–orbit coupling or phonons, as the bare bands' conductivity masses, averaged over each edge's carriers at 300 K", "program": "The DFT code and BoltzTraP2 26.3.1"}, "notes": ["A carrier's mass is the harmonic mean over directions.", "The distance to the next band is the least at one k-point, among the states within 0.1 eV of the edge.", "A density-of-states mass gives the effective density of states at 300 K, and can lie under the conductivity mass where a band isn't parabolic.", "Values are capped at 50 mₑ. A heavier mass is only rough, and the interpolation's noise can make it far too light.", "In reality an actinide's 5f bands are much changed by spin–orbit coupling and by correlation, which are left out, so the figures for any edge that is made of them are only a rough guide.", "Coordinates of k are in the reciprocal axes of the conventional cell.", "The remaining notes are on the crystal's structure and ground state.", "Where empty 5f levels set the gap, that in r²SCAN can be far narrower than a hybrid functional's, and we haven't tested it against measurement.", "With spin–orbit coupling a gap in r²SCAN is usually too narrow, so it needn't be nearer the real one than the gap without."], "caution": "Some of these results are doubtful; see the notes after them.", "structure": {"cell": {"a": 7.417, "c": 18.822}, "sites": [["Cs", "6c", 0, 0, 0.3852], ["Np", "3a", 0, 0, 0], ["Nb", "9d", 0.5, 0, 0.5], ["O", "18h", 0.1242, 0.8758, 0.1845], ["O", "18h", 0.1271, 0.8729, 0.938]], "relaxed_in": "r²SCAN", "starting_structure": "a calculated one from the Alexandria database"}, "values": {"electron_mass_mₑ": "over 50", "electron_masses_by_direction_mₑ": {"in the ab plane": "over 50", "along c": "over 50"}, "electron_density_of_states_mass_mₑ": 38, "effective_density_of_conduction_states_at_300_K_per_cm3": 5.8e+21, "conduction_bottom_at": "Γ", "distance_to_the_next_conduction_band_eV": 0.47, "hole_mass_mₑ": 2.8, "hole_masses_by_direction_mₑ": {"in the ab plane": 2.9, "along c": 2.8}, "hole_density_of_states_mass_mₑ": 7.4, "effective_density_of_valence_states_at_300_K_per_cm3": 5.1e+20, "valence_top_at": "zone-boundary point k = (0, 0, 1.5)", "distance_to_the_next_valence_band_eV": 0.01}, "ground_state": {"method": "r²SCAN", "program": "dft", "energy_above_hull_meV_per_atom": 21, "magnetic_order": "none"}, "notes_on_the_results": {"notes": ["The conduction band comes within 0.02 eV of its bottom at the zone-boundary point k = (0, 0, 1.5) too.", "Electrons, whose edge lies at Γ: 4300 mₑ in the ab plane and 16000 along c, with a harmonic mean of 5600. Their band comes within 0.02 eV of that edge at the zone-boundary point k = (0, 0, 1.5), where the gap counts as direct. Their density-of-states mass, with all bands and valleys, is 37.6 mₑ. At the edge's own wavevector, the next band lies 0.97 eV higher. Among the states within 0.1 eV of the edge, that vertical distance falls to about 0.47 eV.", "HSE06 puts the conduction bottom near k = (0.35, 0.35, 0), so the electrons' masses may differ from these.", "HSE06 puts the valence top near k = (0.35, 0.35, 0), so the holes' masses may differ from these.", "The gap of these bands, 0.96 eV, is well under HSE06's with spin–orbit coupling, 2.23, so their edges may be other states than the real ones, or have other shapes."], "on_the_method": {"known_error": "We have no test on bands as narrow as its electrons', whose masses depend strongly on the functional, and whose real carriers often hop as small polarons."}}, "run_times": {"this_property": ["r²SCAN single point with band energies, 5 runs (18 atoms, 108 k-points): from 9 s (bands at 32 k-points) to 57 s (bands at 320 k-points) on 16 vCPUs, summing to 2.5 min.", "r²SCAN single point with band energies, 2 runs (18 atoms, 108 k-points): 26 s (bands at 1 k-point) and 34 s (bands at 14 k-points) on 4 vCPUs (Intel Xeon).", "BoltzTraP2, band interpolation and Boltzmann transport (18 atoms, 6 bands, 462 irreducible k-points): 14 s on 4 vCPUs (AMD EPYC).", "Together these used 45 vCPU-minutes."]}}